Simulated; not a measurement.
{"formula": "Hg3(AsO4)Br", "space_group": "P2_13", "property": "Bader charges", "method": {"name": "r²SCAN, with Bader's analysis of the density", "program": "our DFT code", "known_error": "In our tests on over 100 crystals, our DFT code's and VASP's mean charges of an element differed by 0.01 e in the median, and by about 0.3 e at most, in perchlorates, where our DFT code's match a calculation with all the electrons."}, "notes": ["A Bader charge is not an oxidation state: in a salt it's usually smaller, and in an alloy it also counts how the atoms share the space.", "Our own script averages the atoms' charges, and gives any maximum of the density on a bond between two like atoms of a non-metal or metalloid to those atoms.", "The values leave out spin–orbit coupling.", "The remaining notes are on the crystal's structure and ground state.", "The gap in r²SCAN is typically 20 to 30% too narrow, by our tests."], "values": {"mean_charges_e": {"Hg": 0.79, "As": 2.78, "O": -1.16, "Br": -0.5}, "mean_basin_volumes_Å3": {"Hg": 20.6, "As": 7.7, "O": 14.0, "Br": 29.5}}, "structure": {"cell": {"a": 8.528}, "sites": [["Hg", "12b", 0.058, 0.3984, 0.3573], ["As", "4a", 0.4826, 0.4826, 0.4826], ["O", "4a", 0.3689, 0.3689, 0.3689], ["O", "12b", 0.1034, 0.125, 0.3981], ["Br", "4a", 0.7393, 0.7393, 0.7393]], "relaxed_in": "r²SCAN", "starting_structure": "a measured one from the Crystallography Open Database"}, "ground_state": {"method": "r²SCAN", "program": "our DFT code", "energy_above_hull_meV_per_atom": 0, "magnetic_order": "none"}, "run_times": {"this_property": ["Our DFT code, r²SCAN single point with Bader charges (36 atoms, 54 k-points): 1.7 min on 4 vCPUs (Intel Xeon)."]}}